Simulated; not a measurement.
{"formula": "CoSnF6·6H2O", "space_group": "P-1", "property": "Bader charges", "method": {"name": "r²SCAN+U+rVV10 (U = 2.3 eV on Co), with Bader's analysis of the density", "program": "our DFT code", "known_error": "In our tests on over 100 crystals, our DFT code's and VASP's mean charges of an element differed by 0.01 e in the median, and by about 0.3 e at most, in perchlorates, where our DFT code's match a calculation with all the electrons."}, "notes": ["A Bader charge is not an oxidation state: in a salt it's usually smaller, and in an alloy it also counts how the atoms share the space.", "Our own script averages the atoms' charges, and gives any maximum of the density on a bond between two like atoms of a non-metal or metalloid to those atoms.", "The values leave out spin–orbit coupling.", "The remaining notes are on the crystal's structure and ground state.", "In our tests on oxides, the gap in r²SCAN with a U missed measured ones by 0.5 eV on average, and was about as often too wide as too narrow.", "r²SCAN+U+rVV10 can choose the wrong magnetic order, or give one to a crystal that really has none.", "With a U, an order of the d orbitals can distort a crystal far more than it really does."], "caution": "The crystal's structure or ground state is in some doubt; see the notes after the results.", "values": {"mean_charges_e": {"Co": 1.51, "Sn": 2.84, "O": -1.25, "H": 0.64, "F": -0.76}, "mean_basin_volumes_Å3": {"Co": 9.2, "Sn": 9.3, "O": 18.4, "H": 1.8, "F": 16.8}}, "structure": {"cell": {"a": 6.407, "b": 6.476, "c": 6.582, "alpha": 96.93, "beta": 95.45, "gamma": 95.29}, "sites": [["Co", "1a", 0, 0, 0], ["Sn", "1h", 0.5, 0.5, 0.5], ["O", "2i", 0.0537, 0.8994, 0.6993], ["O", "2i", 0.1138, 0.2974, 0.9481], ["O", "2i", 0.3036, 0.9356, 0.1], ["H", "2i", 0.0534, 0.1775, 0.4037], ["H", "2i", 0.1682, 0.3147, 0.8175], ["H", "2i", 0.1854, 0.8383, 0.6835], ["H", "2i", 0.189, 0.4029, 0.0538], ["H", "2i", 0.3134, 0.8139, 0.1723], ["H", "2i", 0.4081, 0.0461, 0.1699], ["F", "2i", 0.2498, 0.3373, 0.5757], ["F", "2i", 0.3275, 0.573, 0.2597], ["F", "2i", 0.4303, 0.7521, 0.6684]], "relaxed_in": "r²SCAN+U+rVV10 (U = 2.3 eV on Co)", "starting_structure": "a calculated one from the Materials Project"}, "ground_state": {"method": "r²SCAN+U+rVV10", "program": "our DFT code", "energy_above_hull_meV_per_atom": 0, "magnetic_order": "ferromagnetic", "kind_of_order_is_decided_in_this_method": false}, "notes_on_the_results": {"notes": ["The basins leave out 6% of the cell, where the density is under 0.001 electrons per bohr³.", "The remaining notes are on the crystal's structure and ground state.", "The crystal's relaxation began in space group R-3 with 26 atoms in the primitive cell, and didn't keep that symmetry.", "The magnetic order is undecided, since the lowest states are too close to rank with confidence."]}, "run_times": {"this_property": ["Our DFT code, r²SCAN+U+rVV10 single point with Bader charges (26 atoms, 168 k-points, spin-polarised): 69 s on 16 vCPUs (AMD EPYC)."]}}